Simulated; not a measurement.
{"formula": "CoGeTeO6", "space_group": "P-31c", "property": "phonon spectrum", "method": {"name": "harmonic phonons by finite displacements in r²SCAN+U", "program": "The DFT code for the forces and phonopy 4.13 for the interpolation, with our own scripts for the force constants and sums", "known_error": "In our tests of r²SCAN on magnetic insulators, mostly with a U, the highest optical frequency at Γ, without any longitudinal shift, was typically 1% from the measured one and at worst 35% (17 crystals), and the entropy, which lacks the spins' part, up to 22% too low (4)."}, "notes": ["The force constants are from frozen waves at 4 distinct wavevectors, on a superlattice that is at least 9 Å across.", "The LO–TO splitting is from Born charges and ε∞ found by perturbation theory with PBEsol+U, on the crystal as relaxed in PBEsol+U, with a U of 3.32 eV on Co, so the longitudinal modes and the highest frequency are less sure than the rest.", "On a superlattice under 10 Å across the displacements may be off by 5% or more, since it has few of the long waves on which they rest.", "The sums over the modes are given whether or not the crystal survives to each temperature, and leave out anharmonicity, thermal expansion and the spins' part.", "An instability between the calculated wavevectors could be missed, as could a weak one to a uniform strain.", "The Debye temperature is that of a Debye spectrum with the same mean frequency, and can lie far from the usual one, which rests on the sound waves.", "The dispersion's lines are in the reciprocal axes of the conventional cell, and run from Γ up to the wave that doubles the primitive cell. A point with * is interpolated, which is least sure for the lowest branches, and can make a real mode imaginary. At ζ = 0 the longitudinal modes have their shift for that direction. On a superlattice under 10 Å across, a low mode with * can be off by half or more, as one was in our test of HfVGe.", "The values leave out spin–orbit coupling.", "The remaining notes are on the crystal's structure and ground state.", "In our tests on oxides, the gap in r²SCAN with a U missed measured ones by 0.5 eV on average, and was about as often too wide as too narrow.", "r²SCAN+U can choose the wrong magnetic order, or give one to a crystal that really has none."], "values": {"has_imaginary_modes": false, "highest_frequency_cm-1": 741, "optical_frequencies_at_gamma_cm-1": [82, 82, 142, 158, 167, 168, 169, 169, 195, 195, 209, 253, 253, 299, 299, 316, 344, 344, 349, 363, 363, 363, 363, 373, 373, 388, 419, 476, 476, 487, 487, 546, 546, 552, 560, 560, 581, 599, 599, 619, 619, 648, 652, 660, 694, 694, 700, 703, 709, 709, 741], "frequencies_at_zone_boundary_cm-1": {"A": [54, 54, 54, 54, 96, 96, 161, 161, 184, 184, 184, 184, 220, 220, 273, 273, 273, 273, 328, 328, 355, 355, 355, 355, 369, 369, 369, 369, 407, 407, 482, 482, 482, 482, 553, 553, 553, 553, 591, 591, 608, 608, 608, 608, 658, 658, 700, 700, 702, 702, 702, 702, 737, 737], "M": [106, 109, 121, 122, 132, 148, 157, 160, 167, 170, 178, 202, 219, 237, 256, 267, 270, 272, 280, 308, 320, 327, 328, 332, 349, 371, 380, 393, 425, 453, 499, 504, 505, 514, 515, 540, 551, 563, 596, 613, 618, 620, 631, 638, 652, 664, 672, 679, 698, 701, 707, 716, 724, 727], "L": [111, 111, 119, 119, 138, 138, 163, 163, 171, 171, 183, 183, 228, 228, 251, 251, 280, 280, 294, 294, 322, 322, 333, 333, 357, 357, 387, 387, 439, 439, 501, 501, 506, 506, 528, 528, 563, 563, 599, 599, 618, 618, 634, 634, 666, 666, 674, 674, 696, 696, 712, 712, 726, 726]}, "dispersion_cm-1": {"(ζ, 0, 0)": {"ζ = 0": [0, 0, 0, 82, 82, 142, 158, 167, 168, 169, 169, 195, 202, 209, 253, 253, 299, 299, 316, 344, 349, 363, 363, 363, 363, 373, 373, 388, 392, 419, 476, 476, 487, 498, 546, 552, 560, 560, 581, 599, 599, 619, 619, 648, 652, 660, 672, 694, 694, 700, 703, 709, 734, 741], "ζ = 1/4*": [61, 74, 103, 121, 131, 139, 151, 163, 165, 172, 184, 185, 191, 197, 255, 262, 282, 297, 299, 331, 331, 344, 347, 351, 358, 371, 384, 389, 417, 429, 491, 492, 502, 507, 527, 534, 559, 573, 576, 607, 610, 621, 625, 646, 647, 668, 676, 689, 692, 698, 704, 707, 731, 733], "ζ = 1/2": [106, 109, 121, 122, 132, 148, 157, 160, 167, 170, 178, 202, 219, 237, 256, 267, 270, 272, 280, 308, 320, 327, 328, 332, 349, 371, 380, 393, 425, 453, 499, 504, 505, 514, 515, 540, 551, 563, 596, 613, 618, 620, 631, 638, 652, 664, 672, 679, 698, 701, 707, 716, 724, 727]}, "(ζ, ζ, 0)": {"ζ = 0": [0, 0, 0, 82, 82, 142, 158, 167, 168, 169, 169, 195, 202, 209, 253, 253, 299, 299, 316, 344, 349, 363, 363, 363, 363, 373, 373, 388, 392, 419, 476, 476, 487, 498, 546, 552, 560, 560, 581, 599, 599, 619, 619, 648, 652, 660, 672, 694, 694, 700, 703, 709, 734, 741], "ζ = 1/3*": [124, 124, 140, 140, 142, 142, 156, 156, 156, 159, 194, 194, 228, 228, 249, 249, 249, 277, 306, 306, 322, 322, 342, 351, 353, 353, 364, 364, 433, 455, 493, 505, 512, 512, 539, 539, 544, 550, 597, 597, 621, 621, 635, 654, 654, 666, 675, 675, 697, 697, 713, 713, 723, 727], "ζ = 1/2": [106, 109, 121, 122, 132, 148, 157, 160, 167, 170, 178, 202, 219, 237, 256, 267, 270, 272, 280, 308, 320, 327, 328, 332, 349, 371, 380, 393, 425, 453, 499, 504, 505, 514, 515, 540, 551, 563, 596, 613, 618, 620, 631, 638, 652, 664, 672, 679, 698, 701, 707, 716, 724, 727]}, "(0, 0, ζ)": {"ζ = 0": [0, 0, 0, 82, 82, 142, 158, 168, 169, 169, 195, 195, 209, 218, 253, 253, 299, 299, 316, 344, 344, 349, 363, 363, 363, 363, 373, 373, 388, 419, 476, 476, 487, 487, 546, 546, 560, 560, 581, 599, 599, 601, 619, 619, 652, 660, 694, 694, 700, 703, 709, 709, 720, 741], "ζ = 1/4*": [28, 28, 51, 74, 74, 130, 156, 166, 174, 174, 192, 192, 215, 219, 258, 258, 290, 290, 319, 341, 348, 348, 360, 360, 366, 366, 372, 372, 395, 416, 478, 478, 486, 486, 548, 548, 558, 558, 584, 598, 601, 601, 616, 616, 654, 660, 696, 696, 700, 702, 707, 707, 727, 741], "ζ = 1/2": [54, 54, 54, 54, 96, 96, 161, 161, 184, 184, 184, 184, 220, 220, 273, 273, 273, 273, 328, 328, 355, 355, 355, 355, 369, 369, 369, 369, 407, 407, 482, 482, 482, 482, 553, 553, 553, 553, 591, 591, 608, 608, 608, 608, 658, 658, 700, 700, 702, 702, 702, 702, 737, 737]}}, "density_of_states": {"bin_width_cm-1": 40, "percent_of_modes": [0, 1, 5, 7, 10, 2, 5, 6, 8, 6, 3, 1, 7, 5, 4, 8, 8, 9, 3]}, "mean_frequency_cm-1": 414, "mean_frequency_by_element_cm-1": {"Co": 178, "Ge": 284, "Te": 262, "O": 500}, "debye_temperature_of_the_mean_frequency_K": 794, "widest_gap_cm-1": 17, "branch_groups": [{"branches": 30, "range_cm-1": [0, 459], "kinetic_energy_percent": {"O": 46, "Co": 20, "Ge": 17, "Te": 17}}, {"branches": 24, "range_cm-1": [476, 741], "kinetic_energy_percent": {"O": 92}}], "zero_point_energy_meV_per_atom": 77.0, "vibrational_free_energy_meV_per_atom": {"50 K": 77, "100 K": 76, "200 K": 69, "298 K": 56, "600 K": -18, "1000 K": -171}, "vibrational_entropy_J_per_K_mol_atoms": {"50 K": 0.7, "100 K": 3.3, "200 K": 9.8, "298 K": 16.0, "600 K": 30.3, "1000 K": 42.3}, "isochoric_heat_capacity_J_per_K_mol_atoms": {"50 K": 1.9, "100 K": 6.0, "200 K": 13.2, "298 K": 17.7, "600 K": 22.6, "1000 K": 24.1}, "isochoric_specific_heat_at_298_K_J_per_g_K": 0.448, "mean_on_site_force_constant_N_per_m": {"Co": 122, "Ge": 444, "Te": 773, "O": 264}, "rms_displacement_along_one_axis_at_298_K_Å": {"Co": 0.073, "Ge": 0.06, "Te": 0.055, "O": 0.071}, "rms_displacement_along_one_axis_at_0_K_Å": {"Co": 0.042, "Ge": 0.034, "Te": 0.028, "O": 0.051}, "rms_displacement_by_axis_at_298_K_Å": {"Co": {"c": 0.076, "perpendicular to c": 0.071}, "Ge": {"c": 0.069, "perpendicular to c": 0.054}, "Te": {"c": 0.062, "perpendicular to c": 0.05}, "O": {"c": 0.074, "perpendicular to c": 0.069}}}, "structure": {"cell": {"a": 4.988, "c": 9.003}, "sites": [["Co", "2b", 0, 0, 0], ["Ge", "2c", "1/3", "2/3", 0.25], ["Te", "2d", "2/3", "1/3", 0.25], ["O", "12i", 0.0049, 0.3599, 0.1346]], "relaxed_in": "r²SCAN+U (U = 2.3 eV on Co)", "starting_structure": "a calculated one from the Alexandria database"}, "ground_state": {"method": "r²SCAN+U", "program": "dft", "energy_above_hull_meV_per_atom": 16, "magnetic_order": "antiferromagnetic"}, "notes_on_the_results": {"notes": ["The optical frequencies at Γ are without the shift of the longitudinal modes, which takes none above the highest.", "The zone's boundary is listed only where a wave doubles the cell. The softest mode there has 39% of its kinetic energy on Te, 28% on O, 22% on Ge and 12% on Co, and moves the atoms mostly perpendicular to c.", "The forces are those of its calculated antiferromagnetic order at 0 K."]}, "run_times": {"this_property": ["r²SCAN+U single point (18 atoms, 96 k-points, spin-polarised): 32 s on 4 vCPUs (AMD EPYC).", "r²SCAN+U single point, 47 runs (spin-polarised): from 23 s (18 atoms, 96 k-points) to 81 s (36 atoms, 48 k-points) on 16 vCPUs (AMD EPYC), summing to 40 min.", "PBEsol+U single point, 4 runs (18 atoms, spin-polarised): from 7 s (48 k-points, light settings) to 11 s (75 k-points) on 4 vCPUs (AMD EPYC), summing to 35 s.", "PBEsol+U single point (18 atoms, 320 k-points, spin-polarised): 14 s on 16 vCPUs (AMD EPYC).", "PBEsol+U search for the lowest filling of the orbitals, 2 runs (18 atoms, 18 k-points, spin-polarised, light settings): 5 to 18 s each on 4 vCPUs (AMD EPYC).", "PBEsol+U relaxation (18 atoms, 75 k-points, spin-polarised, 6 steps): 11 s on 16 vCPUs (AMD EPYC).", "PBEsol+U single point with band energies, 2 runs (18 atoms, 320 k-points, spin-polarised): 13 s (bands at 10 k-points) and 17 s (bands at 70 k-points) on 16 vCPUs (AMD EPYC).", "PBEsol+U DFPT permittivity and Born charges with their ground state (18 atoms, 75 k-points, further k-points of its own for the field's response, spin-polarised): 38 s on 16 vCPUs (AMD EPYC).", "phonopy, phonon spectrum and thermal properties from given force constants (18 atoms): 6 s on 4 vCPUs (AMD EPYC).", "phonopy, phonon density of states from given force constants (18 atoms): 3 s on 4 vCPUs (AMD EPYC).", "phonopy, phonon dispersion from given force constants (18 atoms): 2 s on 4 vCPUs (AMD EPYC).", "Together these used 11 vCPU-hours."]}}